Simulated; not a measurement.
{"step": "Al(CH3CH(CH2)CH3)2(N(CH3)2)* → Al(CH3CH(CH2)CH3)(N(CH3)2)* + CH3CH(CH2)CH3*", "abbreviations": {"CH3CH(CH2)CH3": "isobutyl, C4H9"}, "face": "D0₂₃-ZrAl₃(110)", "about": "Part of a network of reactions for the thermal atomic layer deposition of ZrAl3 on itself. The slab was cut from the crystal at rev-vdW-DF2's lattice (a = 4.007, c = 17.296 Å), and is 8.6 Å thick, with its lowest 57% of atoms held and Al outermost. In rev-vdW-DF2 it had the lowest surface energy of 26 endings of 5 low-index faces that aren't polar, each in its smallest cell, at chemical potentials midway between those of the film's equilibria with its two neighbouring solids. In rev-vdW-DF2's tests of this slab with Cl, CO and an adatom, a finer k-mesh than the energies' moved an energy of adsorption by up to 0.03 eV (1.9%), a wider cell (where the site was the same) by 0.01 eV (0.7%), and more held layers by 0.05 eV (3.6%), where the percentages are of those energies' mean size. The film is taken to be this form of the crystal, though it may grow in another, or be amorphous.", "method": "Plane-wave PAW DFT in our DFT code. rev-vdW-DF2 made the structures and vibrations, from starts that learned potentials proposed, and r²SCAN+rVV10, optB88-vdW and RPBE are single points on those structures. optB88-vdW is close kin to rev-vdW-DF2, so their agreement shows little, and RPBE has no dispersion, so it binds large fragments too weakly. A star marks what is adsorbed. Each fragment is alone in its cell on a clean face, where a film that grows is crowded and rough. Energies are electronic, with no zero-point energy unless they say so. The slab is Al110Zr30, with its lowest 80 atoms held, in a cell of 2.45 nm² by 27.5 Å, with a dipole correction. Its k-mesh is 2×2 shifted for structures and 2×2 shifted for energies, which are extrapolated from a Gaussian smearing of 0.2 eV. Each energy had a search for lower electronic states. rev-vdW-DF2's also tested for a magnet, and the other methods have spin only where it found one. Wavenumbers are with the slab held still, so by the reduced mass the stretch of a bond to one of its atoms is too low, by up to about half where that atom is much the lighter. Reactants and products are each at their lowest found, and apart, from runs that aren't among those timed here. Free molecules and solids were relaxed in rev-vdW-DF2 too, in cells and meshes of their own, and each method has one cutoff for them and the slab. Atoms count as bonded within 1.22 times the sum of their covalent radii plus 0.1 Å, and hollows of different stacking aren't told apart.", "search": "The learned potential PET-MAD began 18 scans and 40 guesses with the bonds half made, and refined the lowest, which it also tried at 24 other places. Another learned potential climbed from 32 copies of the lowest tops. DFT tried 2 of the lowest paths, and a lower one may exist. Moves between sites and conformers are taken to be faster than the step. One calculator jumped between all these structures, which is the likely cause of any warning on its trajectory's energy.", "known_errors": ["Against 15 barriers of small molecules on Ru, Rh, Ir and NiAl, derived from measurements (three are those of functionals that match molecular beams, one of them RPBE), the mean absolute error was 0.41 eV (46% of the mean size) in rev-vdW-DF2, 0.50 (55%) in r²SCAN+rVV10, 0.35 (39%) in optB88-vdW and 0.16 (18%) in RPBE. On average rev-vdW-DF2 put the 7 from the gas 0.56 eV (77%) too low, the 5 splittings on the surface 0.29 eV (31%) too low and the 3 recombinations 0.28 eV (22%) too high. In rev-vdW-DF2, 29 differences between them of over 0.2 eV (0.87 on average) were 58% off, and 86% had the right sign. So rev-vdW-DF2 missed our pass mark (0.2 eV and 25%, with differences under 50% off and 85% right in sign). RPBE met it. Trends between faces are barely tested. No measured case had a halogen, a precursor or a large ligand, or was on Mo or a silicide.", "In all 26 whole reactions that were checked against tabulated enthalpies (of metal halides, carbonyls and RuO₄), all four methods put the way from the gaseous precursor to the film too far uphill, by a mean 1.6 to 1.9 eV a molecule (47% to 57% of the mean size). Their spread doesn't show this error, and how it's shared among the steps is unknown.", "A random 162 steps were searched again on PET-MAD alone, about three times as hard and from another seed. In rev-vdW-DF2 its top was over 0.1 eV lower (about 14% of a typical barrier) in 24, and that much higher in 11. Only 10 of the lower ones were converged saddles that lead to the products, and those were at most 0.5 eV lower.", "As a test of the program alone, VASP made r²SCAN+rVV10 single points on the same structures for 1099 steps of smaller fragments without spin. Its barriers differed from our DFT code's by a mean 0.004 eV (0.6% of their mean size), and by at most 0.03."], "outcome": "In DFT a rough band between a minimum of the reactants and one of the products showed no saddle above both, so the top is the highest minimum on it.", "top_above_the_reactants_eV": {"rev-vdW-DF2": 0.12, "r²SCAN+rVV10": 0.07, "optB88-vdW": 0.18, "RPBE": 0.25, "range": "0.18 eV, 116% of their mean size (0.11 eV without RPBE)"}, "top_above_the_free_molecule_eV": {"rev-vdW-DF2": -1.92, "r²SCAN+rVV10": -2.07, "optB88-vdW": -1.95, "RPBE": -0.13, "range": "1.94 eV, 128% of their mean size (0.15 eV without RPBE)", "signs": "agree"}, "reaction_energy_eV": {"rev-vdW-DF2": -0.42, "r²SCAN+rVV10": -0.4, "optB88-vdW": -0.35, "RPBE": -0.57, "range": "0.22 eV, 51% of their mean size (0.07 eV without RPBE)", "signs": "agree"}, "rates": {"about": "By transition-state theory, at kT/h over the highest in free energy of the top and the two sides, with no tunnelling, diffusion or count of equivalent paths. Where two fragments meet, a constant is per site, and is to be multiplied by both coverages. The adsorbate's atoms vibrate harmonically on a rigid slab, with imaginary modes and those under 50 cm⁻¹ raised to that, which understates the entropy of what is loosely bound.", "°C": [200, 300, 400], "forward": {"rev-vdW-DF2_zero_point_change_to_the_top_eV": 0.0, "rev-vdW-DF2_prefactor_over_the_top_at_300_°C_per_s": "4.3e+12", "log10_rate_constant_per_s": {"rev-vdW-DF2": [11.3, 11.6, 11.8], "r²SCAN+rVV10": [11.9, 12.1, 12.2], "optB88-vdW": [10.7, 11.1, 11.4], "RPBE": [9.8, 10.4, 10.8], "range": [2.1, 1.7, 1.4], "range_without_RPBE": [1.2, 1.0, 0.8]}}, "backward": {"rev-vdW-DF2_zero_point_change_to_the_top_eV": 0.04, "rev-vdW-DF2_prefactor_over_the_top_at_300_°C_per_s": "1.3e+12", "log10_rate_constant_per_s": {"rev-vdW-DF2": [5.9, 7.0, 7.8], "r²SCAN+rVV10": [6.6, 7.6, 8.4], "optB88-vdW": [6.0, 7.1, 7.9], "RPBE": [2.9, 4.5, 5.7], "range": [3.7, 3.1, 2.7], "range_without_RPBE": [0.7, 0.6, 0.6]}}, "from_the_gas": {"about": "Of an ideal gas that is trapped at every collision, and then either leaves or takes this step, on 15 sites a nm².", "collisions_per_site_and_s_at_10_Pa": [5900.0, 5400.0, 5000.0], "log10_chance_per_collision": {"rev-vdW-DF2": [0.0, 0.0, 0.0], "r²SCAN+rVV10": [0.0, 0.0, 0.0], "optB88-vdW": [0.0, 0.0, 0.0], "RPBE": [-6.2, -6.2, -6.2], "range": [6.2, 6.2, 6.2], "range_without_RPBE": [0.0, 0.0, 0.0]}}}, "in_rev-vdW-DF2": {"apart": {"Al(CH3CH(CH2)CH3)2(N(CH3)2)*": "Al to 2 Al and 1 Zr; N to 1 Al", "Al(CH3CH(CH2)CH3)(N(CH3)2)*": "Al to 4 Al and 1 Zr; N to 1 Al", "CH3CH(CH2)CH3*": "C to 1 Al"}, "along_the_path": {"before": {"eV_against_the_top_on_the_structures_mesh": 0.0, "parting_Al1–C15_Å": 2.24, "bonded": "Al to 2 Al and 1 Zr; C to 1 Al; N to 1 Al"}, "top": {"eV_against_the_top_on_the_structures_mesh": 0.0, "parting_Al1–C15_Å": 2.24, "bonded": "Al to 2 Al and 1 Zr; C to 1 Al; N to 1 Al"}, "after": {"eV_against_the_top_on_the_structures_mesh": -0.25, "parting_Al1–C15_Å": 3.15, "bonded": "Al to 2 Al and 1 Zr; C to 1 Al; N to 1 Al"}}, "at_the_top": {"bonds_to_the_slab_Å": {"Al1–Al(s)": [2.79, 2.9], "Al1–Zr(s)": [3.04], "C15–Al(s)": [2.26], "N32–Al(s)": [2.01]}, "own_bonds_Å": {"Al1–C2": 2.01, "C2–C5": 1.54, "C5–C7": 1.53, "C5–C11": 1.53, "Al1–C15": 2.24, "C15–C18": 1.55, "C18–C20": 1.53, "C18–C24": 1.53, "Al1–N32": 2.05, "C28–N32": 1.47, "N32–C33": 1.48}, "bader_charge_e": -0.93, "bader_charges_e": {"Al1": 1.6, "C2": -0.64, "C5": 0.07, "C7": 0.01, "C11": 0.02, "C15": -0.83, "C18": 0.09, "C20": 0.02, "C24": 0.02, "C28": 0.29, "N32": -1.49, "C33": 0.3}, "work_function_eV": {"clean": 4.21, "with_it": 3.89}, "d_band_centre_of_the_bonded_atoms_when_clean_eV": 1.24, "largest_move_of_a_slab_atom_Å": 0.23, "wavenumbers_cm-1": "44 50 57 69 78 84 91 98 110 119 143 169 184 202 213 220 231 244 250 260 277 283 296 322 329 348 369 387 395 416 441 474 496 537 594 626 806 810 886 889 899 923 925 939 942 1001 1009 1020 1053 1059 1072 1095 1133 1140 1144 1159 1179 1189 1201 1209 1286 1297 1302 1305 1342 1343 1349 1361 1368 1380 1382 1410 1415 1422 1429 1433 1434 1438 1439 1444 1446 1447 1452 1452 2765 2820 2850 2859 2895 2907 2911 2918 2921 2925 2926 2928 2934 2956 2970 2976 2977 2983 2985 2990 2997 3000 3007 3008", "structure_Å": "Al1 0.00 0.00 1.52; C2 -1.32 0.62 2.91; H3 -0.81 0.61 3.89; H4 -2.04 -0.22 2.97; C5 -2.16 1.91 2.78; H6 -2.49 2.00 1.73; C7 -1.37 3.17 3.15; H8 -2.01 4.07 3.08; H9 -0.51 3.34 2.49; H10 -1.00 3.11 4.18; C11 -3.43 1.83 3.64; H12 -4.04 0.95 3.35; H13 -4.05 2.73 3.51; H14 -3.17 1.73 4.70; C15 1.75 1.26 2.11; H16 2.45 2.01 1.65; H17 0.92 1.94 2.38; C18 2.46 0.82 3.41; H19 1.87 0.02 3.89; C20 3.87 0.29 3.16; H21 4.50 1.09 2.71; H22 4.35 -0.03 4.09; H23 3.89 -0.56 2.47; C24 2.51 2.00 4.39; H25 3.00 1.71 5.34; H26 3.07 2.84 3.96; H27 1.50 2.36 4.63; C28 1.58 -2.35 2.51; H29 2.36 -1.91 1.87; H30 1.73 -2.01 3.55; H31 1.70 -3.45 2.51; N32 0.24 -1.97 2.02; C33 -0.76 -2.53 2.96; H34 -0.62 -3.63 3.04; H35 -0.66 -2.09 3.97; H36 -1.78 -2.36 2.60; Zr(s) -0.34 -0.10 -1.50; Al(s) -0.16 -2.54 0.14; Al(s) 2.05 0.97 -0.11"}}, "notes": ["Whatever has over nine atoms other than H is in a wider cell than the rest. Each energy is taken against its own cell's clean slab.", "Another path has a saddle in rev-vdW-DF2, at +0.16 eV from this top.", "No barrier was sought between the gas and its adsorbed state."], "run_times": ["a search for a fragment's poses with the learned potential PET-MAD (176 atoms): 2,925 s on 16 vCPUs (Intel Xeon).", "a search for a step's saddles with the learned potential PET-MAD (176 atoms): 1,684 s on 16 vCPUs (Intel Xeon).", "rev-vdW-DF2 search for a saddle and its ends in our DFT code, with the learned potential PET-MAD choosing the steps, 2 runs (176 atoms): 713 to 6,618 s each on 16 vCPUs (Intel Xeon).", "rev-vdW-DF2 relaxation of a slab in our DFT code (140 atoms): 65 s on 16 vCPUs (AMD EPYC).", "rev-vdW-DF2 single point on a slab in our DFT code, with a search for lower electronic states, 3 runs (140 to 176 atoms): 54 to 655 s each on 16 vCPUs (AMD EPYC, Intel Xeon).", "r²SCAN+rVV10 single point on a slab in our DFT code, with a search for lower electronic states, 2 runs (140 to 176 atoms): 216 to 318 s each on 16 vCPUs (AMD EPYC, Intel Xeon).", "optB88-vdW single point on a slab in our DFT code, with a search for lower electronic states, 2 runs (140 to 176 atoms): 87 to 148 s each on 16 vCPUs (Intel Xeon).", "RPBE single point on a slab in our DFT code, with a search for lower electronic states, 2 runs (140 to 176 atoms): 33 to 63 s each on 16 vCPUs (AMD EPYC).", "searches for saddles and their ends with a learned potential, and not DFT (176 atoms): 27 s on one shared H100.", "rev-vdW-DF2 force constants of an adsorbate by finite differences in our DFT code, 6 runs (176 atoms): 1,125 to 2,743 s each on 16 vCPUs (AMD EPYC, Intel Xeon)."]}